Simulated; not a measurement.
{"formula": "Sc3Se", "space_group": "I-4", "property": "magnetic ground state among collinear orders", "method": {"name": "r²SCAN", "program": "dft", "known_error": "On metals with no moment on V to Ni or in an f shell in our tests, it told rightly whether a magnet has a net moment or is an antiferromagnet in 4 of 7, gave moments to 7 of 18 that have no magnetic order, and made weak magnets' moments several times too large. Its competing phases and elements may have used any of our builds. Put on one zero, their energies agreed within 0.13 meV per atom in nine of ten, but about one magnetic run in fifty ended in another state."}, "notes": ["The moments are spins alone, and a site's is that within a sphere whose radius is about 0.4 of its atom's shortest bond.", "A label such as Sc1 counts that element's sites, in the structure's order.", "The polarisation is averaged over about 0.1 eV."], "caution": "Some of these results are doubtful; see the notes after them.", "values": {"magnetic_order": "ferromagnetic", "kind_of_order_is_decided_in_this_method": true, "net_moment_μB_per_formula_unit": 0.62, "magnetisation_T": 0.085, "site_moments_μB": {"Sc1": 0.12, "Sc3": 0.25}, "spin_polarisation_at_fermi_level_percent": 26, "list_of_orders": [{"order": "parallel spins", "energy_meV_per_magnetic_atom": 0}, {"order": "parallel spins with another filling of the orbitals", "energy_meV_per_magnetic_atom": 5.2}, {"order": "spins opposed in none of the Sc2–Sc2 pairs at 3.02 Å, all of the Sc3–Sc3 pairs at 3.27 Å, all at 5.14 Å and none of the Sc2–Sc3 pairs at 5.53 Å", "energy_meV_per_magnetic_atom": 5.7}, {"order": "spins opposed in all of the Sc2–Sc2 pairs at 3.02 Å, all of the Sc3–Sc3 pairs at 3.27 Å, half at 5.14 Å and all of the Sc2–Sc3 pairs at 5.53 Å (0.2 μB on only 1/4 of the Sc)", "energy_meV_per_magnetic_atom": 10.6}]}, "structure": {"cell": {"a": 11.178, "c": 5.433}, "sites": [["Sc", "8g", 0.0333, 0.1377, 0.225], ["Sc", "8g", 0.083, 0.6065, 0.0104], ["Sc", "8g", 0.1762, 0.7151, 0.5044], ["Se", "8g", 0.0458, 0.1984, 0.7193]], "relaxed_in": "r²SCAN", "starting_structure": "a calculated one from the Alexandria database"}, "ground_state": {"method": "r²SCAN", "program": "dft", "energy_above_hull_meV_per_atom": 91}, "notes_on_the_results": {"notes": ["By their coarse meshes of k-points, the list's energies can be several meV off.", "Another structure of this formula, one from Alexandria in space group Cmcm, lies 66 meV per atom below the crystal.", "DFT often gives a metal weak moments that the real one lacks, so this one's may not be real.", "This is the lowest state found from eight collinear starts. The list's distances and energies, per magnetic atom, are from rougher runs with fewer k-points, on the structure relaxed from parallel spins. With the two compared states relaxed and with the full k-points, the best other state lies 4.9 meV per magnetic atom higher. The list leaves out further states, from +8.6 up. The atoms that count as magnetic here are 1/3 of the Sc."]}}